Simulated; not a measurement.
{"property": "core-level binding energies and their shifts (XPS)", "surface": "hydroxylated monoclinic HfO₂(-111), with 2.3 terminal OH and 2.3 bridging OH per nm²", "species": "HfF4 (hafnium tetrafluoride), adsorbed whole. Its Hf is bonded to 2 O of the surface; 2 of its F are each bonded to 1 Hf of the surface.", "structure_from": "r²SCAN+rVV10 in our DFT code relaxed it, after a search with a learned potential. It's the lowest structure found in which the adsorbate stays whole, and its reactions, which may lead lower, weren't searched for. In that functional it lies at -3.60 eV from the clean slab and the free adsorbate.", "series": ["Core levels after adsorption of compounds of Hf on hydroxylated monoclinic HfO₂(-111), with 2.3 terminal OH and 2.3 bridging OH per nm², changing the ligands", "Core levels after adsorption of the compounds MF4 on hydroxylated monoclinic HfO₂(-111), with 2.3 terminal OH and 2.3 bridging OH per nm², changing the central atom M", "Core levels after adsorption of HfF4 on hydroxylated crystalline oxides, changing the oxide", "Core levels after adsorption of HfF4 on the metals, nitrides and oxides that meet in selective deposition, changing the surface"], "slab": "The slab was cut from the bulk crystal, with 3 trilayers, of which the lowest is held. Water was split on it, at places that were sought with the learned potential PET-MAD and ranked in r²SCAN+rVV10. Its back has the same ending, which is held too. Here its cell has 12 H, 78 O, 37 Hf and 4 F in all, on 1.31 nm², which makes 0.76 of the added species per nm². A terminal OH can lean over to bridge two Hf at almost no change of energy, so an adsorbate can move it. On the like face of ZrO₂ every OH is bridging.", "definition": "A binding energy is the energy that takes one electron out of that atom's core shell, with the other electrons relaxed and the nuclei held, as in the main line of an X-ray photoelectron spectrum (XPS). It counts from the clean face's vacuum level, with the substrate's own lines held where they are on the clean face, as spectra are aligned in practice. A measured spectrum counts from the sample's Fermi level, and so lies several eV lower, so it's the distances between the lines here, the substrate's included, that compare with one. A shift is this line less the other, so that a positive one is a higher binding energy. Its initial-state part is the change in the depth of the shell's Kohn–Sham level without a hole, and its final-state part is the rest, which is negative where the hole is better screened. Satellites, multiplets and vibrations are left out.", "method": "Plane-wave PAW DFT in VASP 6.6.1, in r²SCAN, HSE06 and PBEsol, all on that one structure, with a cutoff of 450 eV, real-space projectors, Gaussian smearing of 0.05 eV, the Γ point, and the Coulomb kernel cut off across the vacuum. The PAW files are H, O, Hf_sv_GW and F. Each energy is the difference of two self-consistent total energies, with and without the hole (ΔSCF). The hole is spherical and has no spin, and the rest of the core is frozen. The runs have no spin. The electron leaves the slab. Our own classical correction turns the thin slab, with a hole in every cell, into a thick solid with one hole. It treats the hole as a charge in a layered dielectric (after Komsa and Pasquarello, Phys. Rev. Lett. 110, 095505, 2013), whose permittivity is the slab's own answer to a field in r²SCAN. With a hole the bands' fillings are held, with few or no empty bands, so VASP's warnings of too few bands and of their order are expected. The energy is minimised until a step gains under 3 meV, or for at most 16 steps (twice, if those still gain over 30), in PBEsol from the ground state's orbitals, and then in each other functional from the last one's. That aims at the state which grows out of the ground state, though where the hole pulls an empty level down, electrons can drift into it. Charges are Bader's, from critic2, and count the hole's own. They're only a rough guide to a shift, since a hole makes its atom's basin swell, and the border between two atoms of one element moves easily. So a species' gain of Bader electrons overstates what the hole draws from the slab, most of all where its atom is bonded to the surface. A bond here is a distance within about 0.4 Å of the sum of two covalent radii.", "scale": "The calculation gives only differences, so each functional is made to match one measured line of each element, which no shift depends on: Hf 4f7/2 at 14.2 eV from the Fermi level in hafnium (as given by the X-Ray Data Booklet), with HSE06 made to match r²SCAN on HfCl4 gas instead; F 1s at 694.31 eV in HF gas (as given by Beach, 1985); O 1s at 539.9 eV in H2O gas (as given by Ozaki et al., 2016). ", "known_errors": "Our lab check was on OH, water and small molecules on oxides, half of them on TiO₂. r²SCAN missed 14 measured shifts between two lines of one element in one sample by 0.30 eV on average, or 11% of their mean size (HSE06 by 0.31 eV and PBEsol by 0.29 eV), and by 1.1 at most, and had the right sign in 14 of the 14 of 0.2 eV or more. It missed 4 distances between lines of unlike elements by 0.34 eV on average, or 0.16% (HSE06 by 0.26 eV and PBEsol by 0.53 eV), and by 0.5 at most. That met our own marks. It had no case like this one, with such a species on this sort of substrate, so these values' errors may be larger. A transition metal's own line in a compound is less sure: r²SCAN missed 6 measured shifts of Ti, Cr, Fe and Co between gases by 0.45 eV on average, or 18% (HSE06 by 0.30 eV). The scale of Hf is set in a metallic crystal, and carries over to other materials less well. On such scales r²SCAN's binding energies of gases were off from measurements by -0.1 to +0.1 eV for Sn, -1.2 to -0.3 eV for Ti, -1.1 to -0.3 eV for Cr, +0.3 to +0.4 eV for Fe and +0.2 to +0.9 eV for Co (at most 0.3%), and no other element was tested. A distance between such a line and another element's has that error too, and shifts between like compounds should be surer. On the molecules by which we chose the PAW files, r²SCAN's shifts differed on average from those of all-electron PySCF, whose whole core relaxes, by 0.04 eV for Hf (2%; 3 molecules; 0.25 eV in the final-state part alone), 0.03 eV for F (3%; 8 molecules; 0.01 eV in the final-state part alone) and 0.03 eV for O (2%; 8 molecules; 0.05 eV in the final-state part alone). In tests on a few insulators and semiconductors, a line moved by 0.03 eV on average and 0.16 at most with the holes twice as far apart, at the same coverage (21 holes, in PBEsol); by 0.03 eV on average and 0.10 at most with a thicker slab (9 holes, in PBEsol); by 0.01 eV on average and 0.08 at most with a finer k-mesh (15 holes, in PBEsol); by 0.03 eV on average and 0.13 at most with a cutoff of 600 eV and exact projectors (9 holes, in r²SCAN). Between our thin slabs of one compound, the distance of the substrate's own lines from each other varies by up to about 0.4 eV (0.7 in SrTiO₃). No shift of a surface species from a free molecule was checked against measurements, and such a one also has the error of the face's vacuum level. The lines are for this coverage, and include the field of the species in the other cells. In three PBEsol tests outside metals, a quarter of the coverage moved a line by 0.14 to 0.37 eV, or 14 to 27% of the species' change to the vacuum level. A line also depends on its structure: bonds 0.02 Å shorter moved one molecule's Hf 4f by 0.22 eV.", "substrate": {"about": "Its own lines are of a hole on one atom near the clean slab's middle, which is only 5 Å under its outermost atoms, moved by their initial-state shifts to the mean of that element's atoms there.", "binding_energy_eV": {"Hf 4f7/2": {"r²SCAN": 21.33, "HSE06": 21.31, "PBEsol": 20.97}, "O 1s": {"r²SCAN": 535.2, "HSE06": 535.2, "PBEsol": 535.35}}, "standard_deviation_of_those_atoms'_levels_in_r²SCAN_eV": {"Hf": 0.05, "O": 0.21}, "electronic_permittivity_in_the_slab's_middle_in_r²SCAN": 4.4, "change_of_the_vacuum_level_from_the_clean_face's_in_r²SCAN_eV": 0.64}, "lines": [{"line": "Hf 4f7/2", "atom": "Hf1", "which_is": "Hf in HfF4, bonded to 4 F, and to 2 O of the surface", "atoms_like_it_with_itself": 1, "bond_lengths_ang": {"F": [1.91, 1.91, 2.01, 2.07], "surface O": [2.18, 2.19]}, "height_over_the_clean_face's_outermost_heavy_atom_ang": 0.9, "binding_energy_eV": {"r²SCAN": 22.31, "HSE06": 22.35, "PBEsol": 21.91}, "shifts": [{"from": "the substrate's own line", "eV": {"r²SCAN": 0.99, "HSE06": 1.04, "PBEsol": 0.93}, "initial-state_part_in_r²SCAN_eV": 0.08, "final-state_part_in_r²SCAN_eV": 0.91}, {"from": "free HfF4's Hf bonded to 4 F", "eV": {"r²SCAN": -2.9, "HSE06": -2.93, "PBEsol": -2.95}, "initial-state_part_in_r²SCAN_eV": -1.09, "final-state_part_in_r²SCAN_eV": -1.81}], "in_r²SCAN": {"bader_charge_without_and_with_the_hole_e": [2.74, 2.97], "species'_gain_of_bader_electrons_with_the_hole": 0.36, "correction_for_the_hole's_images_already_included_eV": 2.64}}, {"line": "F 1s", "atom": "F2", "which_is": "F in HfF4, bonded to Hf, and to Hf of the surface", "atoms_like_it_with_itself": 2, "bond_lengths_ang": {"Hf": [2.07], "surface Hf": [2.13]}, "height_over_the_clean_face's_outermost_heavy_atom_ang": 0.4, "binding_energy_eV": {"r²SCAN": 690.55, "HSE06": 690.51, "PBEsol": 690.5}, "shifts": [{"from": "free HfF4's F bonded to Hf", "eV": {"r²SCAN": -2.05, "HSE06": -2.08, "PBEsol": -2.12}, "initial-state_part_in_r²SCAN_eV": -0.5, "final-state_part_in_r²SCAN_eV": -1.55}], "in_r²SCAN": {"bader_charge_without_and_with_the_hole_e": [-0.74, 0.0], "species'_gain_of_bader_electrons_with_the_hole": 0.19, "correction_for_the_hole's_images_already_included_eV": 2.55}}, {"line": "F 1s", "atom": "F3", "which_is": "F in HfF4, bonded to Hf", "atoms_like_it_with_itself": 2, "bond_lengths_ang": {"Hf": [1.91]}, "height_over_the_clean_face's_outermost_heavy_atom_ang": 1.9, "binding_energy_eV": {"r²SCAN": 689.34, "HSE06": 689.29, "PBEsol": 689.36}, "shifts": [{"from": "free HfF4's F bonded to Hf", "eV": {"r²SCAN": -3.26, "HSE06": -3.31, "PBEsol": -3.26}, "initial-state_part_in_r²SCAN_eV": -1.95, "final-state_part_in_r²SCAN_eV": -1.31}], "in_r²SCAN": {"bader_charge_without_and_with_the_hole_e": [-0.69, 0.05], "species'_gain_of_bader_electrons_with_the_hole": 0.2, "range_of_the_like_atoms'_initial-state_shifts_from_this_one_eV": [0.0, 0.25], "correction_for_the_hole's_images_already_included_eV": 2.8}}, {"line": "Hf 4f7/2", "atom": "Hf4", "which_is": "surface Hf bonded to 6 O, and to F of the species", "atoms_like_it_with_itself": 2, "bond_lengths_ang": {"O": [2.01, 2.08, 2.13, 2.15, 2.2, 2.28], "species F": [2.13]}, "height_over_the_clean_face's_outermost_heavy_atom_ang": -1.6, "binding_energy_eV": {"r²SCAN": 21.58, "HSE06": 21.58, "PBEsol": 21.22}, "shifts": [{"from": "the substrate's own line", "eV": {"r²SCAN": 0.26, "HSE06": 0.28, "PBEsol": 0.25}, "initial-state_part_in_r²SCAN_eV": 0.05, "final-state_part_in_r²SCAN_eV": 0.21}], "in_r²SCAN": {"bader_charge_without_and_with_the_hole_e": [2.68, 2.85], "correction_for_the_hole's_images_already_included_eV": 2.3}}, {"line": "O 1s", "atom": "O5", "which_is": "surface O bonded to 3 Hf, and to Hf of the species", "atoms_like_it_with_itself": 1, "bond_lengths_ang": {"Hf": [2.2, 2.25, 2.28], "species Hf": [2.18]}, "height_over_the_clean_face's_outermost_heavy_atom_ang": -1.3, "binding_energy_eV": {"r²SCAN": 535.28, "HSE06": 535.32, "PBEsol": 535.41}, "shifts": [{"from": "the substrate's own line", "eV": {"r²SCAN": 0.08, "HSE06": 0.13, "PBEsol": 0.06}, "initial-state_part_in_r²SCAN_eV": -0.13, "final-state_part_in_r²SCAN_eV": 0.21}], "in_r²SCAN": {"bader_charge_without_and_with_the_hole_e": [-1.36, -0.82], "correction_for_the_hole's_images_already_included_eV": 2.38}}, {"line": "O 1s", "atom": "O6", "which_is": "surface O bonded to H and Hf, and to Hf of the species", "atoms_like_it_with_itself": 1, "bond_lengths_ang": {"H": [0.96], "Hf": [2.09], "species Hf": [2.19]}, "height_over_the_clean_face's_outermost_heavy_atom_ang": 0.1, "binding_energy_eV": {"r²SCAN": 537.01, "HSE06": 537.01, "PBEsol": 537.0}, "shifts": [{"from": "the substrate's own line", "eV": {"r²SCAN": 1.8, "HSE06": 1.81, "PBEsol": 1.65}, "initial-state_part_in_r²SCAN_eV": 0.53, "final-state_part_in_r²SCAN_eV": 1.27}], "in_r²SCAN": {"bader_charge_without_and_with_the_hole_e": [-1.31, -0.8], "correction_for_the_hole's_images_already_included_eV": 2.53}}], "agreement_of_the_functionals": {"shifts_whose_sign_they_agree_on": 6, "shifts_whose_sign_they_disagree_on": 0, "other_shifts_within_0.1_eV_of_zero_in_one_or_more": 1, "their_mean_span": "0.08 eV, or 5% of the shifts' mean size"}, "clean_face's_top_atoms'_binding_energies_in_r²SCAN_eV": ["O bonded to H and Hf, 0.0 Å deep: 535.96", "Hf bonded to 7 O, 1.9 Å deep: 21.28", "Hf bonded to 7 O, 2.2 Å deep: 21.59", "O bonded to H and 2 Hf, 0.6 Å deep: 536.22", "O bonded to 3 Hf, 1.3 Å deep: 534.75", "O bonded to 3 Hf, 1.2 Å deep: 535.15", "Hf bonded to 6 O, 1.9 Å deep: 21.52", "O bonded to 4 Hf, 2.8 Å deep: 535.51", "O bonded to 3 Hf, 2.0 Å deep: 534.75", "O bonded to 3 Hf, 1.7 Å deep: 535.11", "O bonded to 3 Hf, 3.2 Å deep: 535.19"], "structure": {"about": "In Å, with z along the outward normal. The atoms with lines are numbered, and the rest of the species and the slab's nearest atoms follow.", "cell_ang": [[11.87, 0.0, 0.0], [-4.945, 11.033, 0.0], [0.0, 0.0, 24.0]], "atoms": ["Hf1 0.00 0.00 0.00", "F2 0.28 1.99 -0.49", "F3 1.61 0.20 1.01", "Hf4 0.92 2.12 -2.51", "O5 0.00 0.06 -2.17", "O6 -2.02 0.38 -0.78", "F -1.10 -0.40 1.51", "F 0.45 -1.88 -0.56", "H -2.76 0.32 -0.18", "O 2.17 3.64 -2.90", "O 1.88 1.07 -4.03", "Hf -2.09 0.49 -2.87", "O -0.86 2.05 -3.68", "O 2.64 1.22 -1.58", "Hf 0.42 -2.03 -2.75", "O -0.17 3.99 -2.15", "O -1.65 -1.49 -3.49", "H 3.12 1.88 -1.03", "O -0.85 -3.61 -2.11", "O -4.04 -0.07 -2.71", "O 2.43 -1.40 -2.68", "O -3.19 2.32 -2.72", "O 1.52 -3.79 -2.90", "Hf 3.62 0.21 -3.15", "Hf 1.07 5.47 -2.87", "O 3.23 -3.86 -0.94", "O -3.71 -2.52 -1.52", "Hf -1.96 3.91 -3.16", "O 0.44 -2.18 -4.78", "O 0.79 2.62 -6.03"]}, "run_times": ["the ground state of a slab in VASP, in PBEsol and then r²SCAN and then HSE06, with its answer to a field (131 atoms): 3,883 s on 16 vCPUs (AMD EPYC).", "a core hole of a slab in VASP, in PBEsol and then r²SCAN and then HSE06, 6 runs (131 atoms): 2,496 to 3,249 s each on 16 vCPUs (AMD EPYC)."]}